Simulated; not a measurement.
{"formula": "Ta2Nb3O12", "space_group": "Pbcn", "property": "orbital make-up of the electronic states", "method": {"name": "r²SCAN, with Löwdin's projections of the states", "program": "our DFT code", "known_error": "In our tests on 61 crystals, our DFT code and VASP agreed within 0.05 eV on a centre and 1 point on a share nine times in ten, but another choice of orbitals often changes a share by 10 to 60% of itself, and typically moves a centre by 0.1 eV, or by 0.3 for an early metal's d and 0.7 for a metal's p."}, "notes": ["Our DFT code projects the states on free atoms' orbitals, made orthogonal by Löwdin's method, and our own script averages over energy, so counts and shares are approximate.", "A shell's centre is the mean energy of the middle 80% of its filled states, over all its element's atoms, and its marks are the means around their 10% and 90% points. Its count includes its share of the bonds, so a formally empty shell has one too.", "What a shell has below the lowest energy that is counted, as in the 2s bands of N, O and F, is left out, so its count can be short.", "Energies are from the Fermi level, and states are counted down to −12 eV. A shell may have gaps between its marks, so its centre is a mean and needn't be a level. Weight in a distant band can pull a mark far out, and the centre too.", "Densities of states are of both spins, and are converged to about 5%, except beside narrow peaks and in dips. Those at the Fermi level are averaged over about 0.1 eV, so beside a steep edge they take in its tail.", "The rest of the states lies in shells that aren't named, such as most elements' outer s, or in no orbital, as between the atoms. Most metals' empty p shells aren't projected on, so their neighbours' counts and shares take in part of that weight.", "These states are calculated without spin–orbit coupling, which would split Ta 5d.", "The remaining notes are on the crystal's structure and ground state.", "Without a U, r²SCAN can turn an insulating oxide or halide with moments into a metal.", "r²SCAN can give a metal moments that are too large, or that the real one lacks, and can choose the wrong order."], "caution": "The crystal's structure or ground state is in some doubt; see the notes after the results.", "values": {"filled_shells": {"Ta 5d": {"electrons_per_atom": 2.3, "centre_eV": -7.24, "lower_mark_eV": -8.6, "upper_mark_eV": -2.9}, "Nb 4d": {"electrons_per_atom": 2.6, "centre_eV": -6.97, "lower_mark_eV": -8.5, "upper_mark_eV": -4.2}, "O 2p": {"electrons_per_atom": 4.8, "centre_eV": -6.05, "lower_mark_eV": -8.2, "upper_mark_eV": -4.5}}, "states_at_the_fermi_level_per_eV_per_atom": 0.32, "mean_states_per_eV_per_atom_in_ranges_from_the_fermi_level": {"−1.5 to 0 eV": 0.039, "−0.3 to 0 eV": 0.19, "0 to 0.3 eV": 0.45, "0 to 1.5 eV": 0.42}, "shares_at_the_fermi_level_percent": {"Nb 4d": 45, "Ta 5d": 44, "O 2p": 9, "the rest": 3}, "states_at_the_fermi_level_per_eV_per_atom_of_its_element": {"Ta 5d": 1.17, "Nb 4d": 0.8, "O 2p": 0.041}}, "structure": {"cell": {"a": 13.411, "b": 9.568, "c": 9.656}, "sites": [["Ta", "8d", 0.1184, 0.2492, 0.0316], ["Nb", "4c", 0, 0.9738, 0.25], ["Nb", "8d", 0.1431, 0.3906, 0.3866], ["O", "8d", 0.0233, 0.313, 0.4374], ["O", "8d", 0.0694, 0.138, 0.8735], ["O", "8d", 0.0887, 0.0872, 0.1558], ["O", "8d", 0.1377, 0.4183, 0.9181], ["O", "8d", 0.1603, 0.3546, 0.1996], ["O", "8d", 0.2459, 0.3136, 0.492]], "relaxed_in": "r²SCAN", "starting_structure": "a calculated one from the Materials Project"}, "ground_state": {"method": "r²SCAN", "program": "our DFT code", "energy_above_hull_meV_per_atom": 98, "magnetic_order": "ferromagnetic", "kind_of_order_is_decided_in_this_method": false}, "notes_on_the_results": {"notes": ["Within 1.5 eV of the Fermi level the density of states, per eV and atom and averaged over about 0.1 eV, is highest (0.52) at +0.25 eV. Unaveraged, it is under 0.002, as in a gap or a very light band, from about −4.07 to −0.37 eV.", "The remaining notes are on the crystal's structure and ground state.", "The crystal's relaxation began in space group P2_1/c with 68 atoms in the primitive cell, and ended within 0.03 Å of the higher symmetry of space group Pbcn.", "The magnetic order is undecided, since the lowest states are too close to rank with confidence.", "The ground state's Fermi level lies about 0.4 eV above a gap of about 3.7 eV, with 4 electrons between them for every 68 atoms."]}, "run_times": {"this_property": ["Our DFT code, r²SCAN single point with density of states (68 atoms, 48 k-points, 245-point k-mesh for the density of states, spin-polarised): 14 min on 16 vCPUs (AMD EPYC).", "Our DFT code, r²SCAN single point with density of states (68 atoms, 144 k-points, 245-point k-mesh for the density of states, spin-polarised): 9.8 min on 32 vCPUs (AMD EPYC).", "Together these used 9.0 vCPU-hours."]}}